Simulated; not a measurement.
{"material": "amorphous SiO₂/largely crystalline HfO₂ with an oxide layer of 75% Ca and 25% In", "family": "dipole layers between amorphous silica and largely crystalline hafnia", "design": {"dopant": "In", "codopant": "Ca", "share": 75}, "added_cations_1e14_per_cm2": {"Ca": 5.44, "In": 1.81}, "method": "Learned potentials made this structure. NEP89 quenched the two films, and PET-MAD relaxed them, and then, with every mass set to 25 u, melted the middle of the stack at 5000 K, held it at 3200 K for 4.5 ps, cooled it to 1400 K in 9 ps and then to 100 K, and relaxed it. r²SCAN at 500 eV (PAW, Γ point, dipole correction) then relaxed it for up to 12 steps, towards 0.12 eV/Å. Atoms tagged 0 stayed where the potentials put them, and those tagged 2 moved as one body. The undoped stacks' and crystalline oxides' values were calculated beforehand in the DFT code, with the same PAW files. A threshold shift is the vacuum step of a blank, which is the same stack with a layer of HfO₂, less this stack's.", "check_against_measurements": "This method missed its check: for six elements, differences between mean shifts were 0.32 V off, where 0.25 was allowed and predicting no change gives 0.44. That supports a large change's direction, and not its size. The other quantities are unchecked. No measured shift was compared for Ca. No measured shift was compared for In.", "limits": "There is no silicon channel, gate metal or fixed charge, and the layer was put at the interface by hand. The potentials have no explicit long-range electrostatics. PET-MAD's energies favour large dipoles more than r²SCAN's do, so it probably exaggerates differences between layers. The slab's free faces can set its gap. The melt's height is fixed by an assumed volume for each oxide, which the added thickness mostly repeats.", "note": "This is one small glass. Its step scatters from glass to glass by 0.6 to 1.2 V, depending on the layer, so only the mean of many is a prediction. A state's shares are as the DFT code divides it among the atoms, and another division would give other shares.", "zero_of_the_shifts": "The blank only adds HfO₂ to HfO₂, which should shift nothing, yet its vacuum step lies 0.26 ± 0.05 V from that of the stack with no layer, for an unknown cause. So the zero of these shifts is unsure by about that much, and those from the blank were mostly more negative than the measured ones.", "threshold_shift_of_all_cells_V": {"mean": -0.703, "standard_error": 0.071, "cells": 127, "mean_from_the_stack_with_no_layer": -0.442}, "r2SCAN": {"vacuum_step_hafnia_less_silica_eV": -0.283, "slab_gap_eV": 3.109, "highest_filled_state_shares": {"O": 0.95, "Si": 0.0, "Hf": 0.0, "In": 0.02, "Ca": 0.03}, "lowest_empty_state_shares": {"O": 0.53, "Si": 0.02, "Hf": 0.03, "In": 0.35, "Ca": 0.07}, "threshold_shift_V": -1.645, "largest_force_left_eV_per_angstrom": 0.061, "dopants": {"Ca": {"effective_coordination_number": 4.9, "oxygen_bond_angstrom": 2.37, "share_of_its_oxygens_on_Si": 0.38, "share_of_its_oxygens_on_Hf": 0.67}, "In": {"effective_coordination_number": 3.54, "oxygen_bond_angstrom": 2.064, "share_of_its_oxygens_on_Si": 0.14, "share_of_its_oxygens_on_Hf": 0.71}}, "Si_O_Si_bridges": 44, "oxygens_on_one_Si": 8, "O_O_bonds": 0}, "structure_from_the_learned_potentials": {"cell_angstrom": [10.5, 10.5, 28.0], "elements": "O O O O Si O O Si Si Si O O Si O O O O Si Si O O O O O Si Si O Si O O O O O Si Si Si O Si Si Si Si O O O O O O Si O O O O O O O O O O Si Si Si O O Si O O Si O O O Si O O O O O Hf O O Hf O O O O Hf O O O O O O O Hf O Hf O Hf O O Hf O O Hf Hf Hf Hf O Hf Hf O O Hf O O Hf O O O O O O Hf Hf O Hf O O O O O Hf Hf Hf O O Hf O Hf O O Hf O O O In Ca O O O O Ca O O Ca O Ca O O Ca In Ca", "tags": "10110100000110001001000101100101011111111000110110010101111011101001000121111222212212211111221112221112111221121212212121112112121222221221122211111111111111111", "positions_angstrom": [[1.134, 5.97, 10.6], [8.428, 9.501, 7.154], [1.27, 2.558, 9.319], [1.045, 5.8, 13.385], [6.46, 1.243, 5.678], [6.208, 2.166, 11.957], [7.334, 5.438, 5.395], [0.918, 10.482, 6.192], [5.293, 10.36, 7.923], [8.407, 6.592, 5.853], [3.147, 2.494, 5.761], [9.471, 5.155, 11.986], [6.085, 6.831, 10.112], [2.041, 4.934, 5.731], [6.105, 4.55, 7.645], [6.341, 0.931, 7.27], [5.062, 10.249, 9.539], [0.314, 2.493, 8.005], [7.405, 8.448, 7.85], [1.687, 9.609, 10.024], [0.814, 1.424, 6.915], [8.409, 8.034, 5.023], [5.873, 8.886, 7.461], [5.306, 2.86, 9.587], [0.693, 5.272, 6.599], [4.981, 9.467, 10.969], [6.136, 9.989, 11.978], [3.574, 0.929, 5.806], [9.287, 2.164, 8.398], [5.847, 0.976, 14.138], [3.861, 0.274, 7.282], [3.605, 9.757, 11.817], [2.281, 0.068, 5.294], [0.481, 9.334, 8.978], [6.933, 9.476, 15.993], [0.652, 5.204, 11.979], [7.225, 6.155, 11.071], [0.3, 6.347, 9.25], [9.078, 1.23, 9.706], [8.444, 5.152, 10.705], [1.987, 10.084, 11.578], [7.872, 6.982, 7.345], [10.147, 10.115, 5.244], [5.003, 0.852, 5.008], [5.057, 7.839, 10.882], [10.354, 7.885, 9.264], [0.218, 3.897, 7.264], [6.715, 0.802, 12.762], [1.944, 1.232, 11.537], [9.927, 5.966, 5.828], [1.153, 6.205, 7.827], [5.119, 5.578, 9.582], [7.592, 0.254, 5.018], [6.525, 8.593, 14.734], [3.555, 4.084, 7.772], [7.484, 1.211, 9.959], [5.503, 9.717, 16.878], [7.714, 3.744, 10.416], [0.962, 2.334, 10.915], [6.264, 4.364, 6.013], [6.658, 2.533, 10.46], [9.741, 10.307, 9.378], [9.396, 5.495, 9.416], [4.898, 4.13, 8.685], [9.9, 1.867, 10.964], [6.743, 2.852, 5.563], [3.355, 4.049, 6.146], [1.166, 3.658, 11.81], [0.94, 9.397, 7.396], [4.732, 4.597, 5.458], [8.635, 9.6, 5.545], [7.074, 7.975, 9.387], [4.411, 9.496, 21.177], [0.482, 0.755, 18.998], [0.327, 5.999, 17.256], [5.473, 6.061, 17.218], [9.596, 4.27, 17.598], [7.18, 0.75, 22.936], [1.882, 9.494, 20.97], [0.64, 2.496, 22.559], [7.179, 7.752, 22.948], [9.791, 7.55, 15.315], [7.179, 4.245, 22.943], [4.736, 4.25, 22.985], [4.101, 0.806, 17.565], [4.736, 7.744, 22.988], [4.415, 2.498, 21.172], [7.908, 0.266, 15.955], [8.244, 0.658, 19.113], [0.485, 4.292, 19.154], [2.917, 2.63, 17.405], [7.715, 8.662, 17.194], [5.885, 2.497, 22.565], [9.658, 9.496, 21.179], [4.256, 4.323, 17.586], [3.504, 1.003, 15.504], [6.907, 2.475, 18.759], [4.738, 0.749, 22.988], [7.131, 6.005, 20.987], [5.883, 9.496, 22.568], [2.989, 7.705, 19.292], [0.455, 7.734, 19.069], [9.615, 0.852, 17.306], [0.634, 5.997, 22.561], [1.602, 2.528, 18.942], [1.49, 9.5, 18.87], [2.952, 9.524, 17.459], [3.296, 7.747, 21.456], [5.879, 5.998, 22.568], [3.051, 4.304, 19.325], [9.99, 4.097, 15.487], [8.544, 7.748, 21.47], [5.458, 2.487, 17.113], [7.129, 9.498, 20.983], [6.889, 6.028, 18.811], [4.414, 5.999, 21.168], [9.992, 4.25, 22.99], [8.264, 4.231, 19.307], [1.933, 7.75, 22.934], [5.695, 0.728, 18.963], [9.66, 6.0, 21.175], [1.613, 6.013, 18.911], [6.837, 9.488, 18.922], [3.0, 0.82, 19.312], [3.3, 4.248, 21.453], [4.138, 4.331, 15.396], [7.317, 4.76, 14.401], [1.886, 2.499, 20.97], [5.668, 7.843, 18.964], [1.933, 4.244, 22.928], [4.133, 7.74, 17.507], [3.301, 0.747, 21.454], [8.547, 4.249, 21.468], [9.993, 0.748, 22.988], [9.662, 2.5, 21.176], [0.638, 9.494, 22.56], [8.271, 7.716, 19.346], [8.55, 0.748, 21.465], [1.933, 0.745, 22.924], [5.774, 4.233, 18.959], [9.536, 7.628, 17.514], [1.883, 6.003, 20.975], [9.99, 7.745, 22.992], [7.135, 2.503, 20.981], [9.077, 5.742, 14.602], [8.412, 2.459, 14.809], [10.295, 1.081, 15.378], [8.258, 0.765, 13.102], [8.258, 2.62, 17.242], [10.454, 9.459, 17.303], [1.705, 6.615, 15.326], [8.254, 5.907, 17.311], [1.128, 9.521, 12.775], [1.461, 2.499, 15.457], [2.923, 5.993, 17.344], [4.283, 9.61, 14.398], [0.294, 2.565, 17.386], [3.791, 7.673, 15.468], [9.787, 9.798, 14.104], [4.884, 2.514, 15.01], [5.669, 6.216, 14.932]]}, "structure_after_r2SCAN": {"cell_angstrom": [10.5, 10.5, 28.0], "elements": "O O O O Si O O Si Si Si O O Si O O O O Si Si O O O O O Si Si O Si O O O O O Si Si Si O Si Si Si Si O O O O O O Si O O O O O O O O O O Si Si Si O O Si O O Si O O O Si O O O O O Hf O O Hf O O O O Hf O O O O O O O Hf O Hf O Hf O O Hf O O Hf Hf Hf Hf O Hf Hf O O Hf O O Hf O O O O O O Hf Hf O Hf O O O O O Hf Hf Hf O O Hf O Hf O O Hf O O O In Ca O O O O Ca O O Ca O Ca O O Ca In Ca", "tags": "10110100000110001001000101100101011111111000110110010101111011101001000121111222212212211111221112221112111221121212212121112112121222221221122211111111111111111", "positions_angstrom": [[1.112, 5.917, 10.543], [8.428, 9.501, 7.154], [1.284, 2.528, 9.306], [0.948, 5.766, 13.302], [6.46, 1.243, 5.678], [6.181, 2.085, 11.897], [7.334, 5.438, 5.395], [0.918, 10.482, 6.192], [5.293, 10.36, 7.923], [8.407, 6.592, 5.853], [3.147, 2.494, 5.761], [9.46, 5.027, 11.873], [6.085, 6.816, 10.088], [2.041, 4.934, 5.731], [6.105, 4.55, 7.645], [6.341, 0.931, 7.27], [5.036, 10.25, 9.521], [0.314, 2.493, 8.005], [7.405, 8.448, 7.85], [1.716, 9.581, 9.973], [0.814, 1.424, 6.915], [8.409, 8.034, 5.023], [5.873, 8.886, 7.461], [5.275, 2.827, 9.548], [0.693, 5.272, 6.599], [4.963, 9.426, 10.921], [6.156, 9.901, 11.881], [3.574, 0.929, 5.806], [9.287, 2.164, 8.398], [5.926, 0.848, 14.056], [3.861, 0.274, 7.282], [3.604, 9.726, 11.778], [2.281, 0.068, 5.294], [0.479, 9.32, 8.971], [6.943, 9.319, 15.764], [0.628, 5.135, 11.904], [7.228, 6.126, 11.027], [0.268, 6.337, 9.223], [9.073, 1.222, 9.699], [8.416, 5.099, 10.624], [1.984, 10.025, 11.541], [7.872, 6.982, 7.345], [10.147, 10.115, 5.244], [5.003, 0.852, 5.008], [5.017, 7.802, 10.814], [10.335, 7.878, 9.258], [0.218, 3.897, 7.264], [6.744, 0.704, 12.66], [1.92, 1.173, 11.532], [9.927, 5.966, 5.828], [1.153, 6.205, 7.827], [5.11, 5.558, 9.578], [7.592, 0.254, 5.018], [6.55, 8.448, 14.492], [3.555, 4.084, 7.772], [7.475, 1.175, 9.904], [5.498, 9.599, 16.602], [7.662, 3.71, 10.328], [0.969, 2.292, 10.897], [6.264, 4.364, 6.013], [6.629, 2.483, 10.41], [9.755, 10.304, 9.378], [9.36, 5.487, 9.341], [4.898, 4.13, 8.685], [9.894, 1.886, 10.941], [6.743, 2.852, 5.563], [3.355, 4.049, 6.146], [1.215, 3.615, 11.782], [0.94, 9.397, 7.396], [4.732, 4.597, 5.458], [8.635, 9.6, 5.545], [7.078, 7.974, 9.384], [4.389, 9.351, 20.936], [0.476, 0.615, 18.77], [0.314, 5.868, 17.033], [5.476, 5.929, 16.999], [9.593, 4.13, 17.385], [7.158, 0.604, 22.696], [1.86, 9.349, 20.73], [0.618, 2.351, 22.318], [7.157, 7.607, 22.708], [9.768, 7.45, 15.131], [7.157, 4.1, 22.702], [4.714, 4.105, 22.745], [4.087, 0.671, 17.327], [4.714, 7.599, 22.747], [4.393, 2.353, 20.931], [7.96, 0.073, 15.736], [8.23, 0.511, 18.87], [0.472, 4.158, 18.932], [2.916, 2.497, 17.163], [7.672, 8.479, 16.973], [5.863, 2.352, 22.325], [9.636, 9.35, 20.939], [4.251, 4.191, 17.357], [3.484, 0.888, 15.255], [6.892, 2.337, 18.52], [4.716, 0.604, 22.747], [7.109, 5.86, 20.747], [5.861, 9.351, 22.328], [2.973, 7.572, 19.054], [0.444, 7.599, 18.847], [9.62, 0.72, 17.095], [0.612, 5.852, 22.321], [1.6, 2.394, 18.708], [1.484, 9.36, 18.632], [2.946, 9.38, 17.204], [3.275, 7.601, 21.216], [5.857, 5.852, 22.328], [3.038, 4.165, 19.081], [9.997, 3.953, 15.272], [8.522, 7.603, 21.23], [5.455, 2.354, 16.885], [7.107, 9.353, 20.743], [6.885, 5.894, 18.576], [4.392, 5.853, 20.928], [9.97, 4.105, 22.749], [8.248, 4.087, 19.064], [1.911, 7.604, 22.694], [5.674, 0.582, 18.718], [9.638, 5.855, 20.935], [1.6, 5.875, 18.682], [6.825, 9.358, 18.695], [2.987, 0.675, 19.065], [3.278, 4.102, 21.213], [4.163, 4.22, 15.171], [7.354, 4.634, 14.175], [1.864, 2.354, 20.73], [5.652, 7.719, 18.74], [1.911, 4.098, 22.687], [4.137, 7.596, 17.294], [3.28, 0.602, 21.213], [8.526, 4.104, 21.228], [9.971, 0.603, 22.748], [9.64, 2.355, 20.935], [0.616, 9.349, 22.32], [8.26, 7.565, 19.111], [8.528, 0.603, 21.225], [1.911, 0.599, 22.684], [5.762, 4.093, 18.725], [9.522, 7.499, 17.304], [1.862, 5.858, 20.734], [9.969, 7.6, 22.752], [7.113, 2.357, 20.741], [9.106, 5.623, 14.423], [8.414, 2.364, 14.62], [10.298, 0.963, 15.173], [8.297, 0.68, 12.905], [8.247, 2.476, 17.008], [10.451, 9.319, 17.07], [1.706, 6.59, 15.178], [8.247, 5.76, 17.072], [1.109, 9.398, 12.683], [1.438, 2.381, 15.229], [2.92, 5.862, 17.113], [4.31, 9.473, 14.266], [0.286, 2.433, 17.17], [3.819, 7.53, 15.254], [9.742, 9.656, 13.994], [4.861, 2.391, 14.79], [5.696, 6.069, 14.713]]}, "run_times": ["melt and quench of 2 cells with the learned potential PET-MAD, 64 runs (161 atoms): 2,178 to 7,550 s each on 4 vCPUs (AMD EPYC, Intel Xeon).", "r²SCAN relaxation, 127 runs (161 atoms): 115 to 838 s each on 16 vCPUs (AMD EPYC, Intel Xeon).", "HSE06 single point, 4 runs (161 atoms): 594 to 730 s each on 16 vCPUs (AMD EPYC)."]}